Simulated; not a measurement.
{"formula": "MnPt7Ge2", "space_group": "I4/mmm", "property": "relaxed structure and formation energy", "method": {"name": "r²SCAN", "program": "our DFT code", "known_error": "On magnetic metals in our tests, it missed measured formation enthalpies by 0.08 eV per atom and volumes by 2% on average. Its competing phases and elements may have used any of our builds. Put on one zero, their energies agreed within 0.13 meV per atom in nine of ten, but about one magnetic run in fifty ended in another state."}, "notes": ["A learned potential took the relaxation's first steps, and DFT finished it. No distortion of lower symmetry was looked for, except any that an order of spins or orbitals brings, so the crystal may be unstable against one.", "The values with spin–orbit coupling rest on a further run, with no atom moved and the spins started along c. All the others leave it out. In our tests on six compounds, our DFT code and VASP differed by 0.01 eV per atom on average in the coupling's effect on the formation energy.", "The hull is built from a list of measured and predicted phases of these elements, in the same method. Most of those were relaxed by a learned potential and then loosely by DFT, which in a few left the potential's cell as it was.", "In our tests the cohesive energies of 22 transition metals missed by 0.4 eV per atom on average, and a compound carries its elements' errors in proportion.", "The states at the Fermi level are averaged over about 0.1 eV.", "A label such as Pt1 counts that element's sites, in the structure's order.", "The formation energy is relative to antiferromagnetic δ-Mn (lower in r²SCAN than its usual form), fcc Pt and diamond Ge.", "Our list of phases has no other structure of this formula, so none was compared.", "r²SCAN can give a metal moments that are too large, or that the real one lacks, and can choose the wrong order."], "structure": {"cell": {"a": 3.987, "c": 20.087}, "sites": [["Mn", "2a", 0, 0, 0], ["Pt", "2b", 0, 0, 0.5], ["Pt", "4d", 0, 0.5, 0.25], ["Pt", "8g", 0, 0.5, 0.0975], ["Ge", "4e", 0, 0, 0.3271]], "relaxed_in": "r²SCAN", "before_relaxation": {"source": "a calculated one from the Alexandria database", "space_group": "I4/mmm", "cell": {"a": 4, "c": 20.461}, "sites": [["Mn", "2a", 0, 0, 0], ["Pt", "2b", 0, 0, 0.5], ["Pt", "4d", 0, 0.5, 0.25], ["Pt", "8g", 0, 0.5, 0.0962], ["Ge", "4e", 0, 0, 0.3275]]}}, "values": {"formation_energy_eV_per_atom": -0.459, "energy_above_hull_meV_per_atom": 3, "cohesive_energy_eV_per_atom": 5.53, "band_gap_eV": 0.0, "states_at_fermi_level_per_eV_per_atom": 0.41, "unenhanced_sommerfeld_coefficient_mJ_per_K2_per_mol_of_atoms": 0.97, "density_g_per_cm3": 16.29, "volume_Å3_per_atom": 15.96, "magnetic_order": "antiferromagnetic", "kind_of_order_is_decided_in_this_method": true, "net_moment_μB_per_formula_unit": 0.0, "formation_energy_with_spin_orbit_eV_per_atom": -0.42, "band_gap_with_spin_orbit_eV": 0.0, "states_at_fermi_level_with_spin_orbit_per_eV_per_atom": 0.44, "dimensions_of_bonding": 3, "is_polar": false, "nearest_neighbours_Å": {"Pt–Ge": 2.5, "Mn–Pt": 2.79, "Pt–Pt": 2.79}, "neighbours": {"Mn": "12 Pt (8 at 2.79 and 4 at 2.82 Å) [cuboctahedron]", "Pt1": "8 Pt at 2.79 Å and 4 Mn at 2.82 Å [cuboctahedron]", "Pt2": "4 Ge at 2.52 Å and 6 Pt (4 at 2.82 and 2 at 3.06 Å)", "Pt3": "2 Ge at 2.50 Å (106° apart), 2 Mn at 2.79 Å and 7 Pt (2 at 2.79, 4 at 2.82 and 1 at 3.06 Å)", "Ge": "8 Pt (4 at 2.50 and 4 at 2.52 Å) [cube]"}, "shortest_distances_of_other_pairs_Å": {"Mn–Mn": 3.99, "Ge–Ge": 3.99}, "lowest_mixture_of_other_formulas": [{"formula": "Pt2Ge", "space_group": "I4/mmm", "share_of_atoms": 0.6, "formation_energy_eV_per_atom": -0.428, "structure_is_by_analogy": true}, {"formula": "MnPt3", "space_group": "Pm-3m", "share_of_atoms": 0.4, "formation_energy_eV_per_atom": -0.515, "structure_is_from": "the Materials Project"}], "energy_above_that_mixture_meV_per_atom": 3}, "notes_on_the_results": {"notes": ["The relaxed crystal is itself among the listed phases, one from Alexandria."]}, "run_times": {"relaxation_and_ground_state": ["The learned potential PET-OMat, first guess at the structure, which DFT may not use (10 atoms): 11 s on 4 vCPUs (AMD EPYC).", "Our DFT code, r²SCAN single point, 6 runs (spin-polarised): from 12 s (10 atoms, 64 k-points) to 64 s (10 atoms, 784 k-points) on 4 vCPUs, summing to 3.2 min.", "Our DFT code, r²SCAN single point, 5 runs (spin-polarised): from 9 s (10 atoms, 576 k-points, light settings) to 87 s (40 atoms, 144 k-points, light settings) on 16 vCPUs (AMD EPYC), summing to 2.4 min.", "Our DFT code, r²SCAN relaxation, 3 runs (10 atoms, spin-polarised, 5 steps): from 32 s (256 k-points) to 74 s (675 k-points) on 4 vCPUs, summing to 2.7 min.", "Our DFT code, r²SCAN single point with band energies (20 atoms, 392 k-points, bands at 96 k-points, spin-polarised): 47 s on 16 vCPUs (AMD EPYC).", "Our DFT code, r²SCAN single point with density of states (20 atoms, 50 k-points, 400-point k-mesh for the density of states, spin-polarised): 74 s on 4 vCPUs (Intel Xeon 6975P-C).", "Our DFT code, r²SCAN+SOC single point with density of states (20 atoms, 50 k-points, 400-point k-mesh for the density of states): 70 s on 16 vCPUs (AMD EPYC).", "Together these used 99 vCPU-minutes."]}}